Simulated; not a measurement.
{"formula": "C15H19NO3S", "space_group": "P-1", "property": "relaxed structure and formation energy", "method": {"name": "r²SCAN+rVV10", "program": "dft", "known_error": "On molecular and organic crystals with hydrogen in our tests, none with a Hubbard U, it put 14 formation energies 0.1 eV per atom below their measured enthalpies, and made volumes 5% too small, on average. Its competing phases and elements may have used any of our builds. Put on one zero, their energies agreed within 0.13 meV per atom in nine of ten, but about one magnetic run in fifty ended in another state."}, "notes": ["The hull is built from a list of measured and predicted phases of these elements, in the same method. Most of those were relaxed by a learned potential and then loosely by DFT, which in a few left the potential's cell as it was.", "The formation energy leaves out zero-point energy, which matters with so much hydrogen, and in our tests those of compounds rich in N–H bonds lay 0.06 to 0.19 eV per atom below their measured enthalpies.", "The cohesive energy is relative to free atoms, and not to free molecules.", "An organic compound can lie far above the hull and still keep, since its bonds change only over high barriers.", "The groups are judged by their atoms' distances, and leave out bonds to metals.", "A label such as C1 counts that element's sites, in the structure's order.", "The formation energy is relative to graphite, H₂ molecules, O₂ molecules, N₂ molecules and orthorhombic S₈.", "Our list of phases has no other structure of this formula, so none was compared.", "In a crystal of molecules, the gap in r²SCAN+rVV10 was typically 35 to 45% narrower than by G₀W₀ in our tests."], "values": {"formation_energy_eV_per_atom": -0.196, "energy_above_hull_meV_per_atom": 178, "cohesive_energy_eV_per_atom": 4.72, "band_gap_eV": 3.8, "gap_is_direct": false, "least_direct_gap_eV": 3.81, "density_g_per_cm3": 1.46, "volume_Å3_per_atom": 8.55, "magnetic_order": "none", "covalent_groups_of_non_metals_per_formula_unit": {"C15H19NO3S": 1}, "dimensions_of_bonding": 0, "is_polar": false, "nearest_neighbours_Å": {"H–N": 1.02, "C–H": 1.08, "C–O": 1.21, "C–C": 1.39, "C–N": 1.46, "C–S": 1.8}, "neighbours": {"C1": "1 O at 1.36 Å and 2 C at 1.39 and 1.41 Å", "C2": "1 H at 1.10 Å, 1 N at 1.48 Å and 2 C at 1.50 and 1.54 Å", "C3": "3 C (1 at 1.39, 1 at 1.41 and 1 at 1.50 Å)", "C4, C10, C13 and C14": "1 H at 1.08 to 1.09 Å and 2 C at 1.39 Å (C–C–C 119 to 122°)", "C5": "2 H at 1.09 Å (108° apart) and 2 C at 1.53 and 1.54 Å (C–C–C 103°)", "C6 and C8": "3 H at 1.09 Å and 1 O at 1.42 to 1.44 Å", "C7 and C9": "2 H at 1.09 to 1.10 Å (109 to 110° apart), 1 C at 1.53 to 1.55 Å and 1 S at 1.80 to 1.81 Å (C–C–S 107 to 108°)", "C11": "1 H at 1.09 Å and 3 C (2 at 1.53 and 1 at 1.58 Å)", "C12": "1 N at 1.46 Å and 3 C (1 at 1.52, 1 at 1.55 and 1 at 1.58 Å)", "C15": "2 O at 1.21 and 1.33 Å (124° apart) and 1 C at 1.52 Å", "H1, H2, H3, H4, H5, H6, H7, H8, H9, H10, H11, H13, H14, H15, H16, H17, H18 and H19": "1 C at 1.08 to 1.10 Å", "H12": "1 N at 1.02 Å, facing 1 O at 2.12 Å (N–H···O 127°)", "O1 and O2": "2 C at 1.33 to 1.44 Å (116 to 118° apart)", "O3": "1 C at 1.21 Å", "N": "1 H at 1.02 Å and 2 C at 1.46 and 1.48 Å (C–N–C 106°)", "S": "2 C at 1.80 and 1.81 Å (90° apart)"}, "lowest_mixture_of_other_formulas": [{"formula": "C", "share_of_atoms": 0.327}, {"formula": "CH4", "space_group": "I-43m", "share_of_atoms": 0.288, "formation_energy_eV_per_atom": -0.258, "structure_is_from": "the Materials Project"}, {"formula": "H2O", "space_group": "R-3", "share_of_atoms": 0.231, "formation_energy_eV_per_atom": -1.067, "structure_is_from": "the Materials Project"}, {"formula": "(NH4)2S", "space_group": "Fm-3m", "share_of_atoms": 0.106, "formation_energy_eV_per_atom": -0.377, "structure_is_from": "OQMD"}, {"formula": "(NH4)2S5", "space_group": "P2_1/c", "share_of_atoms": 0.048, "formation_energy_eV_per_atom": -0.3, "structure_is_from": "the Materials Project"}], "energy_above_that_mixture_meV_per_atom": 178}, "structure": {"cell": {"a": 7.625, "b": 9.454, "c": 9.601, "alpha": 94.41, "beta": 102.05, "gamma": 97.64}, "sites": [["C", "2i", 0.0183, 0.0173, 0.1954], ["C", "2i", 0.0279, 0.2119, 0.6853], ["C", "2i", 0.0912, 0.9103, 0.2735], ["C", "2i", 0.1323, 0.1317, 0.1622], ["C", "2i", 0.139, 0.1683, 0.5766], ["C", "2i", 0.2027, 0.5438, 0.1204], ["C", "2i", 0.2199, 0.4062, 0.4804], ["C", "2i", 0.2444, 0.8877, 0.9142], ["C", "2i", 0.264, 0.5315, 0.7327], ["C", "2i", 0.2789, 0.9249, 0.3196], ["C", "2i", 0.2811, 0.3011, 0.5877], ["C", "2i", 0.2994, 0.3746, 0.7446], ["C", "2i", 0.3195, 0.1428, 0.21], ["C", "2i", 0.3938, 0.0405, 0.29], ["C", "2i", 0.4848, 0.3739, 0.8399], ["H", "2i", 0.0611, 0.7147, 0.3635], ["H", "2i", 0.0557, 0.141, 0.4682], ["H", "2i", 0.0769, 0.2114, 0.0982], ["H", "2i", 0.0714, 0.3951, 0.4531], ["H", "2i", 0.1131, 0.4886, 0.1801], ["H", "2i", 0.1202, 0.5317, 0.731], ["H", "2i", 0.1686, 0.6508, 0.1056], ["H", "2i", 0.1981, 0.7841, 0.8494], ["H", "2i", 0.2114, 0.882, 1.0192], ["H", "2i", 0.1927, 0.4818, 0.0175], ["H", "2i", 0.2026, 0.0753, 0.608], ["H", "2i", 0.2242, 0.2254, 0.869], ["H", "2i", 0.2711, 0.39, 0.3836], ["H", "2i", 0.335, 0.8436, 0.3818], ["H", "2i", 0.3439, 0.6051, 0.8234], ["H", "2i", 0.3901, 0.9157, 0.9274], ["H", "2i", 0.4056, 0.2323, 0.1825], ["H", "2i", 0.4113, 0.2744, 0.573], ["H", "2i", 0.4604, 0.9506, 0.672], ["O", "2i", 0.1657, 0.998, 0.8425], ["O", "2i", 0.3828, 0.5531, 0.2086], ["O", "2i", 0.4897, 0.6848, 0.0511], ["N", "2i", 0.1623, 0.2949, 0.8071], ["S", "2i", 0.3139, 0.5853, 0.5674]], "relaxed_in": "r²SCAN+rVV10", "before_relaxation": {"source": "a measured one from the Crystallography Open Database", "space_group": "P-1", "cell": {"a": 7.787, "b": 9.695, "c": 9.849, "alpha": 93.04, "beta": 102.4, "gamma": 98.48}, "sites": [["C", "2i", 0.0184, 0.0162, 0.1999], ["C", "2i", 0.0345, 0.2102, 0.6834], ["C", "2i", 0.0854, 0.9107, 0.2771], ["C", "2i", 0.134, 0.1269, 0.1687], ["C", "2i", 0.1489, 0.1716, 0.5829], ["C", "2i", 0.2119, 0.5415, 0.1208], ["C", "2i", 0.2249, 0.4069, 0.4869], ["C", "2i", 0.2395, 0.8903, 0.9112], ["C", "2i", 0.2623, 0.5264, 0.7313], ["C", "2i", 0.2683, 0.9234, 0.3226], ["C", "2i", 0.2854, 0.3049, 0.5936], ["C", "2i", 0.2985, 0.3745, 0.7448], ["C", "2i", 0.3154, 0.1364, 0.2167], ["C", "2i", 0.384, 0.0362, 0.2947], ["C", "2i", 0.4801, 0.3741, 0.8401], ["H", "2i", 0.0425, 0.7267, 0.3628], ["H", "2i", 0.0778, 0.1494, 0.4884], ["H", "2i", 0.0887, 0.1951, 0.1151], ["H", "2i", 0.0958, 0.3929, 0.4593], ["H", "2i", 0.1287, 0.4892, 0.1655], ["H", "2i", 0.1389, 0.5307, 0.7321], ["H", "2i", 0.1838, 0.6341, 0.1103], ["H", "2i", 0.1989, 0.8033, 0.8542], ["H", "2i", 0.2038, 0.8825, 0.9983], ["H", "2i", 0.2046, 0.4955, 0.0305], ["H", "2i", 0.2067, 0.0926, 0.6118], ["H", "2i", 0.213, 0.239, 0.853], ["H", "2i", 0.2713, 0.3922, 0.4044], ["H", "2i", 0.3153, 0.8542, 0.3736], ["H", "2i", 0.3376, 0.5878, 0.8091], ["H", "2i", 0.367, 0.9119, 0.9285], ["H", "2i", 0.3918, 0.2114, 0.196], ["H", "2i", 0.401, 0.2814, 0.5851], ["H", "2i", 0.4936, 0.9564, 0.6714], ["O", "2i", 0.1633, 0.9988, 0.8409], ["O", "2i", 0.3901, 0.5504, 0.2048], ["O", "2i", 0.4959, 0.6852, 0.0562], ["N", "2i", 0.1611, 0.2932, 0.8033], ["S", "2i", 0.3098, 0.5814, 0.5693]]}}, "measured": ["Measured at an unlisted temperature: a = 7.787 Å, b = 9.695 Å, c = 9.849 Å, α = 93.04°, β = 102.40° and γ = 98.48° (Acta Crystallographica C, 1998; COD 2007362). The relaxed volume is 6.8% smaller. In the measured cell, the relaxed fractional coordinates put every atom but H within 0.11 Å of its measured place, and every H within 0.27 Å. A measured place of H is often rough, above all where it was found with X-rays, which hardly see H and put it too near the atom that it is bonded to."], "notes_on_the_results": {"notes": ["DFT reaches this structure both by itself and after a learned potential has taken the relaxation's first steps. No distortion of lower symmetry was looked for, except any that an order of spins or orbitals brings, so the crystal may be unstable against one.", "Its volume ends 7% smaller than in the measured structure from which it began. The calculation leaves out thermal and zero-point expansion.", "The strongest bonds, judged by their lengths, form separate C₁₅H₁₉O₃NS groups, and the shortest contact between those is H–H at 2.12 Å. Between atoms other than H it is C–O at 3.04 Å.", "No moments survive from a start with parallel spins.", "The band gap is indirect, from the zone-boundary point k = (−0.5, 0.5, 0.5) to a point near k = (−0.28, 0.04, 0.29). The least direct gap lies at a point near k = (−0.49, 0.21, 0.43). Here k is in the reciprocal axes of the conventional cell."]}, "run_times": {"relaxation_and_ground_state": ["The learned potential PET-MAD, first guess at the structure, which DFT may not use (78 atoms): 64 s on 4 vCPUs (AMD EPYC).", "r²SCAN+rVV10 single point, 2 runs (78 atoms, spin-polarised): 16 s (12 k-points) and 41 s (18 k-points) on 16 vCPUs.", "r²SCAN+rVV10 relaxation, 4 runs (78 atoms): from 20 s (12 k-points, 6 steps) to 68 s (12 k-points, 13 steps) on 16 vCPUs, summing to 2.8 min.", "r²SCAN+rVV10 single point with band energies, 3 runs (78 atoms, 18 k-points): from 9 s (bands at 15 k-points) to 62 s (bands at 52 k-points) on 16 vCPUs, summing to 2.1 min.", "Together these used 98 vCPU-minutes."]}}